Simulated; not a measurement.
{"formula": "Sc6IrP2", "space_group": "P-62m", "property": "optical response and colour of a metal", "method": {"name": "r²SCAN", "program": "dft", "known_error": "In our tests on 21 metals, its reflectance near 633 nm missed the measured one by 4 percentage points in the median, but by 19 to 28 in copper, TiN and AuAl₂, and in an earlier test by 38 in VN."}, "notes": ["The spectrum is that of independent particles, without local fields or spin–orbit coupling. The free electrons' damping isn't calculated, but taken as 0.1 eV. The transitions between bands are smeared by 0.1 eV, and their lifetimes, which would smooth peaks and dips, are left out.", "A reflectance is a flat surface's at normal incidence, and the colour is that of its mirror reflection in daylight. They and ε are means over polarisations. The film is free-standing and has that mean ε, and the sunlight is AM1.5G. The sphere is far smaller than the wavelength, and a value for a range is a mean over photon energy. The dip is the lowest clear local minimum from 390 to 750 nm, and its place is only rough.", "These are the figures of the magnetic order that is given, and can change much with that order. The plasma energy and colour can be far off if the moments are false.", "The lowest plasmon is taken as the first energy at which ε₁ rises through zero with an ε₂ under 2, or under 5 if that zero is sharp. The strongest peak of energy loss can lie far higher. Over 8 eV ε₁ often grazes zero, so the plasmon can be many eV wide, and another zero could have counted. Its energy hasn't been tested against measurement.", "The remaining notes are on the crystal's structure and ground state.", "r²SCAN can give a metal moments that are too large, or that the real one lacks, and can choose the wrong order."], "structure": {"cell": {"a": 7.227, "c": 3.856}, "sites": [["Sc", "3f", 0.4101, 0, 0], ["Sc", "3g", 0.7458, 0, 0.5], ["Ir", "1a", 0, 0, 0], ["P", "2d", "1/3", "2/3", 0.5]], "relaxed_in": "r²SCAN", "starting_structure": "a calculated one from the Alexandria database"}, "values": {"unscreened_plasma_energy_of_free_electrons_eV": 2.02, "least_unscreened_plasma_energy_over_polarisations_eV": 1.44, "polarisation_of_plasmon_and_onset": "along c", "lowest_plasmon_eV": 15.08, "interband_onset_eV": null, "reflectance_percent": {"450 nm": 33, "550 nm": 39, "633 nm": 52, "650 nm": 54}, "permittivity_at_633_nm": {"ε1": -3.0, "ε2": 13}, "dip_in_reflectance": {"wavelength_nm": 430, "reflectance_percent": 32}, "interband_ε2": {"0.5 eV": 52, "0.75 eV": 36, "1 eV": 24, "1.25 eV": 26, "1.5 eV": 27, "2 eV": 12, "3 eV": 8.1, "5 eV": 8.5}, "plasmonic_quality_−ε1/ε2_at_633_nm": 0.23, "colour_CIELAB": {"L*": 70, "a*": 9, "b*": 10, "C*": 14}, "sunlight_absorbed_by_an_opaque_piece_percent": 50, "daylight_through_a_10_nm_film_percent": 43, "width_of_hyperbolic_range_eV": 0.0, "absorption_of_a_small_sphere_in_water_um2_per_um3": {"400 to 700 nm": 18, "700 to 1350 nm": 5.3}, "mean_interband_ε2_from_800_to_2500_nm": 31}, "ground_state": {"method": "r²SCAN", "program": "dft", "energy_above_hull_meV_per_atom": 72, "magnetic_order": "ferromagnetic"}, "notes_on_the_results": {"notes": ["The free electrons' plasma energy is 2.02 eV (1.4 across c and 2.8 along c). The plasmon is given for light polarised along c, where the crystal conducts best. That polarisation's ε₁ first rises through zero at 1.05 eV, but with an ε₂ of 22 that is too damped to count as a plasmon. The lowest zero that is sharp, or has little loss, is the plasmon at 15.08 eV.", "Up to 8 eV, the mean ε₂ of the transitions between bands has local peaks of 29 at 1.4 eV and 15 at 3.5 eV. For light polarised along c, the ε₂ of the transitions between bands is already over 1 at 0.3 eV, the lowest energy that is looked at, so no onset is given. A clear window, in which it stays under 1 just above the plasmon, is looked for only where the plasmon lies under 5 eV.", "At 633 nm, depending on the polarisation, it reflects 54% across c and 49% along c, a contrast of 5 points.", "Between 0.5 and 5 eV, a small sphere of it in water absorbs with its most prominent peak at 2.33 eV, where its cross-section for each volume is 22 μm² per μm³ and ε is 0.46 + 8.9i for the polarisation that absorbs most. By 5 eV that cross-section has risen further, to 63. The sphere's plasmon needs ε₁ near −3.5 and a small ε₂.", "From 0.3 eV, the lowest energy that is looked at, to 1.04 eV, ε₁ is negative for one polarisation and positive for another, and that is the widest of several such stretches. But to count as hyperbolic it has to be larger in size than ε₂ in both, and no such range is 0.05 eV wide. Within that stretch it comes nearest at 0.64 eV, where ε is 19 + 41i across c and −19 + 49i along c."]}, "run_times": {"this_property": ["r²SCAN single point with independent-particle optics (9 atoms, 624 k-points, 136 bands, k·p interpolation between the k-points, spin-polarised): 3.5 min on 4 vCPUs (AMD EPYC)."]}}